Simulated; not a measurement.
{"formula": "BaAl2Te4", "space_group": "I422", "property": "large polarons", "method": {"name": "r²SCAN+rVV10, by Fröhlich's model and Feynman's solution of it, from the band masses, the Born charges and the vibrations at Γ, with the response to a field in r²SCAN", "program": "dft", "known_error": "In our tests on six simple semiconductors and halides, the electrons' coupling lay within 20% of the value that follows from measurements in five (listed by Devreese, arXiv:cond-mat/0004497) and was half of it in CuCl (whose measured phonon we took from memory), and holes, edges of d or f bands and compounds of Pb, Bi or Po weren't tested."}, "notes": ["Spin–orbit coupling is left out. Where an edge is made of the levels of Te, other than s levels, it can change that carrier's mass severalfold, and the other values change with the mass.", "Masses are in electron masses, at the polar phonons' energy from each band edge, and α is the Fröhlich coupling. The model leaves out short-range forces, which can trap a carrier whatever its α.", "Here k is in the reciprocal vectors of the cell that is given.", "The remaining notes are on the crystal's structure and ground state.", "The crystal lies 9 meV per atom above another structure of this formula, a measured one (COD 1536649) in space group P4/nbm.", "The gap in r²SCAN+rVV10 is typically 20 to 30% too narrow, by our tests.", "With spin–orbit coupling a gap in r²SCAN+rVV10 is usually too narrow, so it needn't be nearer the real one than the gap without."], "caution": "Some of these results are doubtful; see the notes after them.", "structure": {"cell": {"a": 8.564, "c": 6.699}, "sites": [["Ba", "2a", 0, 0, 0], ["Al", "4c", 0, 0.5, 0], ["Te", "8j", 0.1676, 0.6676, 0.25]], "relaxed_in": "r²SCAN+rVV10", "starting_structure": "a calculated one from the Materials Project"}, "values": {"electron_frohlich_coupling": null, "electron_polaron_binding_meV": null, "electron_polaron_mass_m_e": null, "hole_frohlich_coupling": null, "hole_polaron_binding_meV": null, "hole_polaron_mass_m_e": null, "mean_longitudinal_polar_phonon_meV": null}, "ground_state": {"method": "r²SCAN+rVV10", "program": "dft", "energy_above_hull_meV_per_atom": 9, "magnetic_order": "none"}, "notes_on_the_results": {"notes": ["A polar vibration is so soft that the coupling depends on small errors in the forces. The lowest polar one lies at 29 cm⁻¹, and its kinetic energy is 57% Te and 42% Ba. Adding (2.5 meV)² to the square of each vibration's energy changes the coupling by more than our limit of 8%.", "ε∞ is 6.24 and ε₀ is 9.80, and 1/ε∞ − 1/ε₀, as a mean over directions, is 0.0578. The longitudinal polar modes that screen most lie between 9 and 41 meV. One mean stands for them only roughly. Of all this, only ε∞ counts as a value.", "Electrons, at the zone-boundary point k = (1, 0, 0): the conductivity mass is 0.31, and α uses ⟨√m⟩² = 0.31. Summed over the polar modes, α is 0.92, and with a mean phonon of 20 meV the length √(ħ/2mω) is 25.0 Å. The polaron is bound by 18.1 meV, and its mass is 0.37. None of these numbers for the electrons counts as a value, since they rest on that soft vibration.", "Holes, at Γ: the conductivity mass is 0.43, and α uses ⟨√m⟩² = 0.54. Summed over the polar modes, α is 1.19, and with a mean phonon of 19 meV the length √(ħ/2mω) is 19.1 Å. The polaron is bound by 23.5 meV, and its mass is 0.59. With the band's anisotropy, the coupling is taken to add to the polaron's mass as α = 1.68 would in a round band. By direction and band, the masses run from about 0.16 to 1.3 or more, so one mass stands for them only roughly. None of these numbers for the holes counts as a value, since they rest on that soft vibration."]}, "run_times": {"this_property": ["r²SCAN+rVV10 finite-difference Γ-point phonons with their ground state (7 atoms, 4×4×4 k-mesh): 41 s on 16 vCPUs (Intel Xeon).", "r²SCAN DFPT permittivity and Born charges with their ground state (7 atoms, 4×4×4 k-mesh, further k-points of its own for the field's response): 66 s on 4 vCPUs (Intel Xeon).", "r²SCAN+rVV10 single point with band energies, 2 runs (7 atoms, 45 k-points, bands at 49 k-points): 16 s each on 4 vCPUs (Intel Xeon).", "Together these used 17 vCPU-minutes."]}}